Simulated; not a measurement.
{"formula": "Ca8As5H", "space_group": "I-4", "property": "band gap", "method": {"name": "HSE06, without phonons or spin–orbit coupling, but for the values that name the coupling", "program": "dft", "known_error": "In our tests on 150 semiconductors to which it gave 1 to 4 eV, HSE06 missed the measured gap by 0.3 eV on average, and was up to about 1 eV too narrow in ionic ones."}, "notes": ["HSE06's band edges were sought on its k-mesh, at points where the ground state's bands lie at or near their edges, and where its own levels pointed to a narrower gap. So a place that symmetry doesn't fix is usually taken from those bands, and is only rough.", "In our tests on 16 gaps under 4 eV, HSE06 with the coupling was 0.2 eV narrower than measured on average, and it can be 1 eV narrower in an ionic crystal.", "Coordinates of k are in the reciprocal axes of the conventional cell."], "values": {"band_gap_eV": 1.96, "gap_type": "indirect", "valence_top_at": "Γ", "conduction_bottom_at": "zone-boundary point k = (0.5, 0.5, 0)", "least_direct_gap_eV": 2.26, "least_direct_gap_at": "near k = (0.28, 0.09, 0.21)", "band_gap_with_spin_orbit_eV": 1.9}, "structure": {"cell": {"a": 8.807, "c": 8.921}, "sites": [["Ca", "8g", 0.0657, 0.18, 0.3013], ["Ca", "8g", 0.0753, 0.3126, 0.928], ["As", "2a", 0, 0, 0], ["As", "8g", 0.1325, 0.2501, 0.6159], ["H", "2c", 0, 0.5, 0.25]], "relaxed_in": "r²SCAN+rVV10", "starting_structure": "a calculated one from the Alexandria database"}, "ground_state": {"method": "r²SCAN+rVV10", "program": "dft", "energy_above_hull_meV_per_atom": 60, "band_gap_eV": 1.62, "magnetic_order": "none"}, "notes_on_the_results": {"notes": ["The gap with spin–orbit coupling is HSE06's, less the 0.06 eV that the coupling takes from the gap in r²SCAN on this structure."]}, "run_times": {"this_property": ["HSE06 single point with band energies (14 atoms, 3×3×3 k-mesh, bands at 6 k-points): 44 s on 16 vCPUs (Intel Xeon).", "r²SCAN single point, 2 runs (14 atoms): 12 s (3×3×3 k-mesh) and 25 s (108 k-points) on 4 vCPUs (Intel Xeon).", "r²SCAN single point with band energies, 2 runs (14 atoms, 3×3×3 k-mesh): 22 s (bands at 45 k-points) and 27 s (bands at 44 k-points) on 16 vCPUs (Intel Xeon).", "r²SCAN single point with band energies (14 atoms, 3×3×3 k-mesh, bands at 15 k-points): 21 s on 4 vCPUs (Intel Xeon).", "r²SCAN+SOC single point with band energies (14 atoms, 3×3×3 k-mesh, with a search for the band edges over many further k-points): 81 s on 16 vCPUs (Intel Xeon).", "Together these used 50 vCPU-minutes.", "Of these, the runs added for a study of the band edges with spin–orbit coupling (methods run: r²SCAN, r²SCAN+SOC) used 39 vCPU-minutes.", "A calculation may also rest on runs that weren't added for it."]}}